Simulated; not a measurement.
{"material": "amorphous Sn₀.₈Si₀.₂O₂ on GaN", "family": "amorphous insulators on GaN and silicon carbide", "design": {"channel": "GaN", "host": "Sn", "guest": "Si", "share": 0.2, "nitrogen": 0}, "what": "one periodic stack of amorphous Sn₀.₈Si₀.₂O₂ and GaN(0001), with two interfaces", "formula": "Ga120Sn32H18N120O89Si8", "method": "Quenched from the melt with the learned potential PET-MAD, and partly relaxed in r²SCAN with the channel's inner planes held. The barriers use this stack's line-up, HSE06 edges for the channel, and dielectric-dependent PBE0 edges for the vibrating glass. The channel is two mirrored halves, whose backs are capped with hydrogen and face each other across a gap.", "check_against_measurements": {"summary": "Barriers for holes were compared with 18 photoemission values from three groups, mostly of simple oxides on GaN. A change of insulator within one group's values was 0.63 eV off, against 1.03 eV for predicting no change, but among the metal oxides alone it was hardly better than predicting no change. Barriers for electrons failed the same check (1.6 eV off, no better than no change), and oxynitrides, the interface's own dipole and the other properties are unchecked.", "properties": {"barrier for holes": {"bar": "missed, with an error in a change of 0.63 eV, where 0.5 was allowed and predicting no change gives 1.03", "least_change_taken_as_resolved": "0.65 eV"}}, "failed": {"barrier for electrons": "an error in a change of 1.63 eV, against a bar of 0.50 and 1.60 for predicting no change"}}, "known_limit": "Against 12 measured cases on GaN and SiC, ten of this method's conduction edges were within about 0.8 eV, as often high as low. MgO's was about 3 eV too low, and that of an oxide of Al and Ti 1.5 eV too high. So a change in the barrier for electrons between insulators was no better than predicting none.", "caveats": ["By our own rule, a cell is partly crystallised if its cations' strongest Bragg peak is over half a perfect crystal's. Glassy ones have 0.15 to 0.4 of it, and some lie between.", "The hybrid's gaps of these glasses can miss those of real films by about 2 eV either way. Silica's is 9.9 eV against a measured 8.9 (Afanas'ev and Stesmans, 2000), and MgO's barriers on GaN are 2.3 eV for holes and 0.1 for electrons, against a measured 1.2 and 2.8 (Supardan and colleagues, 2019)."], "quench_ps": 14.1, "partly_crystallised": false, "strongest_bragg_peak_of_the_cations": 0.337, "barriers_ev": {"electrons": -0.165, "holes": 1.072}, "r2scan_gap_at_one_k_point_ev": 1.674, "largest_force_left_ev_angstrom": 0.11, "structure_from_learned_potential": {"lattice_angstrom": [[9.567, 5.524, 0.0], [-9.567, 5.524, 0.0], [0.0, 0.0, 47.942]], "sites_fractional": [["Ga", 0.0008, 0.5051, 0.5876], ["Ga", 0.1699, 0.8319, 0.5855], ["Ga", 0.9937, 0.9915, 0.5856], ["Ga", 0.1692, 0.3343, 0.5871], ["Ga", 0.3356, 0.6668, 0.5857], ["Ga", 0.3301, 0.1643, 0.586], ["Ga", 0.5012, 0.499, 0.5853], ["Ga", 0.6658, 0.8344, 0.5822], ["Ga", 0.5005, 0.0001, 0.5839], ["Ga", 0.6694, 0.3325, 0.5849], ["Ga", 0.8329, 0.6638, 0.5835], ["Ga", 0.8387, 0.1695, 0.5831], ["N", 0.1702, 0.6677, 0.5721], ["N", 0.3341, 0.0017, 0.5718], ["N", 0.1611, 0.1627, 0.5729], ["N", 0.3336, 0.499, 0.5723], ["N", 0.4985, 0.8332, 0.5705], ["N", 0.4992, 0.3306, 0.5728], ["N", 0.6649, 0.6654, 0.571], ["N", 0.8353, 0.9997, 0.5707], ["N", 0.6689, 0.165, 0.5712], ["N", 0.8344, 0.4987, 0.5713], ["N", 0.0034, 0.8317, 0.5717], ["N", 0.005, 0.3395, 0.5729], ["Ga", 0.1672, 0.6667, 0.5316], ["Ga", 0.3332, 0.0003, 0.5312], ["Ga", 0.1656, 0.1662, 0.5319], ["Ga", 0.3331, 0.4999, 0.5316], ["Ga", 0.499, 0.833, 0.5306], ["Ga", 0.4998, 0.3328, 0.5316], ["Ga", 0.666, 0.6659, 0.5307], ["Ga", 0.8342, 1.0, 0.5304], ["Ga", 0.6667, 0.1663, 0.5308], ["Ga", 0.8341, 0.4996, 0.5311], ["Ga", 0.001, 0.8335, 0.5311], ["Ga", 0.0018, 0.3355, 0.5318], ["N", 0.0, 0.5, 0.5177], ["N", 0.1667, 0.8333, 0.5177], ["N", 0.0, 0.0, 0.5177], ["N", 0.1667, 0.3333, 0.5177], ["N", 0.3333, 0.6667, 0.5177], ["N", 0.3333, 0.1667, 0.5177], ["N", 0.5, 0.5, 0.5177], ["N", 0.6667, 0.8333, 0.5177], ["N", 0.5, 0.0, 0.5177], ["N", 0.6667, 0.3333, 0.5177], ["N", 0.8333, 0.6667, 0.5177], ["N", 0.8333, 0.1667, 0.5177], ["Ga", 0.0, 0.5, 0.4769], ["Ga", 0.1667, 0.8333, 0.4769], ["Ga", 0.0, 0.0, 0.4769], ["Ga", 0.1667, 0.3333, 0.4769], ["Ga", 0.3333, 0.6667, 0.4769], ["Ga", 0.3333, 0.1667, 0.4769], ["Ga", 0.5, 0.5, 0.4769], ["Ga", 0.6667, 0.8333, 0.4769], ["Ga", 0.5, 0.0, 0.4769], ["Ga", 0.6667, 0.3333, 0.4769], ["Ga", 0.8333, 0.6667, 0.4769], ["Ga", 0.8333, 0.1667, 0.4769], ["N", 0.1667, 0.6667, 0.4635], ["N", 0.3333, 1.0, 0.4635], ["N", 0.1667, 0.1667, 0.4635], ["N", 0.3333, 0.5, 0.4635], ["N", 0.5, 0.8333, 0.4635], ["N", 0.5, 0.3333, 0.4635], ["N", 0.6667, 0.6667, 0.4635], ["N", 0.8333, 1.0, 0.4635], ["N", 0.6667, 0.1667, 0.4635], ["N", 0.8333, 0.5, 0.4635], ["N", 0.0, 0.8333, 0.4635], ["N", 1.0, 0.3333, 0.4635], ["Ga", 0.1667, 0.6667, 0.4227], ["Ga", 0.3333, 1.0, 0.4227], ["Ga", 0.1667, 0.1667, 0.4227], ["Ga", 0.3333, 0.5, 0.4227], ["Ga", 0.5, 0.8333, 0.4227], ["Ga", 0.5, 0.3333, 0.4227], ["Ga", 0.6667, 0.6667, 0.4227], ["Ga", 0.8333, 1.0, 0.4227], ["Ga", 0.6667, 0.1667, 0.4227], ["Ga", 0.8333, 0.5, 0.4227], ["Ga", 0.0, 0.8333, 0.4227], ["Ga", 1.0, 0.3333, 0.4227], ["N", 0.0, 0.5, 0.4094], ["N", 0.1667, 0.8333, 0.4094], ["N", 0.0, 0.0, 0.4094], ["N", 0.1667, 0.3333, 0.4094], ["N", 0.3333, 0.6667, 0.4094], ["N", 0.3333, 0.1667, 0.4094], ["N", 0.5, 0.5, 0.4094], ["N", 0.6667, 0.8333, 0.4094], ["N", 0.5, 0.0, 0.4094], ["N", 0.6667, 0.3333, 0.4094], ["N", 0.8333, 0.6667, 0.4094], ["N", 0.8333, 0.1667, 0.4094], ["Ga", 0.0, 0.5, 0.3685], ["Ga", 0.1667, 0.8333, 0.3685], ["Ga", 0.0, 0.0, 0.3685], ["Ga", 0.1667, 0.3333, 0.3685], ["Ga", 0.3333, 0.6667, 0.3685], ["Ga", 0.3333, 0.1667, 0.3685], ["Ga", 0.5, 0.5, 0.3685], ["Ga", 0.6667, 0.8333, 0.3685], ["Ga", 0.5, 0.0, 0.3685], ["Ga", 0.6667, 0.3333, 0.3685], ["Ga", 0.8333, 0.6667, 0.3685], ["Ga", 0.8333, 0.1667, 0.3685], ["N", 0.1667, 0.6667, 0.3552], ["N", 0.3333, 1.0, 0.3552], ["N", 0.1667, 0.1667, 0.3552], ["N", 0.3333, 0.5, 0.3552], ["N", 0.5, 0.8333, 0.3552], ["N", 0.5, 0.3333, 0.3552], ["N", 0.6667, 0.6667, 0.3552], ["N", 0.8333, 1.0, 0.3552], ["N", 0.6667, 0.1667, 0.3552], ["N", 0.8333, 0.5, 0.3552], ["N", 0.0, 0.8333, 0.3552], ["N", 1.0, 0.3333, 0.3552], ["H", 0.3333, 1.0, 0.3339], ["H", 0.1667, 0.1667, 0.3339], ["H", 0.3333, 0.5, 0.3339], ["H", 0.5, 0.8333, 0.3339], ["H", 0.6667, 0.6667, 0.3339], ["H", 0.6667, 0.1667, 0.3339], ["H", 0.8333, 0.5, 0.3339], ["H", 0.0, 0.8333, 0.3339], ["H", 1.0, 0.3333, 0.3339], ["Ga", 0.0001, 0.5046, 0.9998], ["Ga", 0.1655, 0.8339, 0.001], ["Ga", 0.9953, 0.0024, 0.0002], ["Ga", 0.167, 0.3355, 0.9991], ["Ga", 0.3302, 0.6667, 0.9994], ["Ga", 0.3283, 0.1656, 0.0005], ["Ga", 0.495, 0.4998, 0.0006], ["Ga", 0.6647, 0.8354, 0.0001], ["Ga", 0.4975, 0.0022, 0.9993], ["Ga", 0.6639, 0.3334, 0.0004], ["Ga", 0.8279, 0.6667, 0.0005], ["Ga", 0.8309, 0.168, 0.0003], ["N", 0.1645, 0.6676, 0.0143], ["N", 0.3315, 0.0021, 0.0137], ["N", 0.1639, 0.1661, 0.0137], ["N", 0.3317, 0.5015, 0.0139], ["N", 0.4983, 0.8361, 0.0127], ["N", 0.4963, 0.3321, 0.0129], ["N", 0.662, 0.6672, 0.0137], ["N", 0.8298, 0.0011, 0.014], ["N", 0.6641, 0.1683, 0.0136], ["N", 0.8305, 0.5001, 0.0132], ["N", 0.9963, 0.8343, 0.0126], ["N", 0.9988, 0.3362, 0.0125], ["Ga", 0.1667, 0.6666, 0.0543], ["Ga", 0.3336, 0.0004, 0.0542], ["Ga", 0.1664, 0.1668, 0.0541], ["Ga", 0.333, 0.5003, 0.054], ["Ga", 0.4997, 0.8337, 0.0535], ["Ga", 0.4995, 0.3331, 0.054], ["Ga", 0.666, 0.6669, 0.0541], ["Ga", 0.8329, 0.0, 0.0543], ["Ga", 0.6663, 0.1666, 0.054], ["Ga", 0.8334, 0.4999, 0.054], ["Ga", 0.9997, 0.8337, 0.0538], ["Ga", 0.0003, 0.3339, 0.0535], ["N", 0.0, 0.5, 0.0675], ["N", 0.1667, 0.8333, 0.0675], ["N", 0.0, 0.0, 0.0675], ["N", 0.1667, 0.3333, 0.0675], ["N", 0.3333, 0.6667, 0.0675], ["N", 0.3333, 0.1667, 0.0675], ["N", 0.5, 0.5, 0.0675], ["N", 0.6667, 0.8333, 0.0675], ["N", 0.5, 0.0, 0.0675], ["N", 0.6667, 0.3333, 0.0675], ["N", 0.8333, 0.6667, 0.0675], ["N", 0.8333, 0.1667, 0.0675], ["Ga", 0.0, 0.5, 0.1083], ["Ga", 0.1667, 0.8333, 0.1083], ["Ga", 0.0, 0.0, 0.1083], ["Ga", 0.1667, 0.3333, 0.1083], ["Ga", 0.3333, 0.6667, 0.1083], ["Ga", 0.3333, 0.1667, 0.1083], ["Ga", 0.5, 0.5, 0.1083], ["Ga", 0.6667, 0.8333, 0.1083], ["Ga", 0.5, 0.0, 0.1083], ["Ga", 0.6667, 0.3333, 0.1083], ["Ga", 0.8333, 0.6667, 0.1083], ["Ga", 0.8333, 0.1667, 0.1083], ["N", 0.1667, 0.6667, 0.1217], ["N", 0.3333, 1.0, 0.1217], ["N", 0.1667, 0.1667, 0.1217], ["N", 0.3333, 0.5, 0.1217], ["N", 0.5, 0.8333, 0.1217], ["N", 0.5, 0.3333, 0.1217], ["N", 0.6667, 0.6667, 0.1217], ["N", 0.8333, 1.0, 0.1217], ["N", 0.6667, 0.1667, 0.1217], ["N", 0.8333, 0.5, 0.1217], ["N", 0.0, 0.8333, 0.1217], ["N", 1.0, 0.3333, 0.1217], ["Ga", 0.1667, 0.6667, 0.1625], ["Ga", 0.3333, 1.0, 0.1625], ["Ga", 0.1667, 0.1667, 0.1625], ["Ga", 0.3333, 0.5, 0.1625], ["Ga", 0.5, 0.8333, 0.1625], ["Ga", 0.5, 0.3333, 0.1625], ["Ga", 0.6667, 0.6667, 0.1625], ["Ga", 0.8333, 1.0, 0.1625], ["Ga", 0.6667, 0.1667, 0.1625], ["Ga", 0.8333, 0.5, 0.1625], ["Ga", 0.0, 0.8333, 0.1625], ["Ga", 1.0, 0.3333, 0.1625], ["N", 0.0, 0.5, 0.1759], ["N", 0.1667, 0.8333, 0.1759], ["N", 0.0, 0.0, 0.1759], ["N", 0.1667, 0.3333, 0.1759], ["N", 0.3333, 0.6667, 0.1759], ["N", 0.3333, 0.1667, 0.1759], ["N", 0.5, 0.5, 0.1759], ["N", 0.6667, 0.8333, 0.1759], ["N", 0.5, 0.0, 0.1759], ["N", 0.6667, 0.3333, 0.1759], ["N", 0.8333, 0.6667, 0.1759], ["N", 0.8333, 0.1667, 0.1759], ["Ga", 0.0, 0.5, 0.2167], ["Ga", 0.1667, 0.8333, 0.2167], ["Ga", 0.0, 0.0, 0.2167], ["Ga", 0.1667, 0.3333, 0.2167], ["Ga", 0.3333, 0.6667, 0.2167], ["Ga", 0.3333, 0.1667, 0.2167], ["Ga", 0.5, 0.5, 0.2167], ["Ga", 0.6667, 0.8333, 0.2167], ["Ga", 0.5, 0.0, 0.2167], ["Ga", 0.6667, 0.3333, 0.2167], ["Ga", 0.8333, 0.6667, 0.2167], ["Ga", 0.8333, 0.1667, 0.2167], ["N", 0.1667, 0.6667, 0.23], ["N", 0.3333, 1.0, 0.23], ["N", 0.1667, 0.1667, 0.23], ["N", 0.3333, 0.5, 0.23], ["N", 0.5, 0.8333, 0.23], ["N", 0.5, 0.3333, 0.23], ["N", 0.6667, 0.6667, 0.23], ["N", 0.8333, 1.0, 0.23], ["N", 0.6667, 0.1667, 0.23], ["N", 0.8333, 0.5, 0.23], ["N", 0.0, 0.8333, 0.23], ["N", 1.0, 0.3333, 0.23], ["H", 0.3333, 1.0, 0.2513], ["H", 0.1667, 0.1667, 0.2513], ["H", 0.3333, 0.5, 0.2513], ["H", 0.5, 0.8333, 0.2513], ["H", 0.6667, 0.6667, 0.2513], ["H", 0.6667, 0.1667, 0.2513], ["H", 0.8333, 0.5, 0.2513], ["H", 0.0, 0.8333, 0.2513], ["H", 1.0, 0.3333, 0.2513], ["O", 0.5035, 0.9952, 0.6229], ["O", 0.7654, 0.7176, 0.8395], ["O", 0.7884, 0.465, 0.6683], ["O", 0.1886, 0.3373, 0.9623], ["Sn", 0.3223, 0.9939, 0.9362], ["O", 0.6825, 0.1813, 0.6665], ["O", 0.2941, 0.8348, 0.9134], ["O", 0.5593, 0.3088, 0.7824], ["O", 0.4049, 0.5176, 0.6714], ["O", 0.8121, 0.1995, 0.8762], ["O", 0.4949, 0.0369, 0.9616], ["Sn", 0.4286, 0.1434, 0.7013], ["Sn", 0.9732, 0.5741, 0.7754], ["O", 0.497, 0.65, 0.9132], ["Sn", 0.6766, 0.0165, 0.6429], ["O", 0.9178, 0.9687, 0.7675], ["Si", 0.9878, 0.8432, 0.9083], ["Sn", 0.3437, 0.8344, 0.6483], ["O", 0.7255, 0.7412, 0.663], ["Sn", 0.9821, 0.3677, 0.8885], ["O", 0.2303, 0.277, 0.8166], ["Sn", 0.9953, 0.5364, 0.6634], ["O", 0.8647, 0.3127, 0.7209], ["O", 0.542, 0.8348, 0.7776], ["Sn", 0.6488, 0.67, 0.938], ["O", 0.3157, 0.0721, 0.735], ["O", 0.3645, 0.9101, 0.7955], ["O", 0.9664, 0.9438, 0.6251], ["O", 0.6789, 0.4135, 0.8458], ["O", 0.9089, 0.8606, 0.7179], ["O", 0.0021, 0.6247, 0.702], ["O", 0.6608, 0.5057, 0.9174], ["O", 0.1793, 0.3301, 0.6259], ["O", 0.1719, 0.4077, 0.8682], ["O", 0.799, 0.6479, 0.9624], ["O", 0.8046, 0.152, 0.9625], ["O", 0.6666, 0.8475, 0.6206], ["Sn", 0.8265, 0.0108, 0.9358], ["Sn", 0.2835, 0.4833, 0.829], ["O", 0.9377, 0.4913, 0.8651], ["O", 0.1324, 0.9888, 0.9199], ["Sn", 0.7605, 0.1314, 0.7042], ["O", 0.4325, 0.5129, 0.8608], ["O", 0.6094, 0.2858, 0.7162], ["Si", 0.8913, 0.8686, 0.8497], ["O", 0.9699, 0.1358, 0.7225], ["O", 0.0691, 0.2688, 0.7768], ["O", 0.5122, 0.2762, 0.6614], ["Sn", 0.3772, 0.2979, 0.7888], ["Sn", 0.4914, 0.3392, 0.9366], ["O", 0.2006, 0.8583, 0.6243], ["O", 0.507, 0.4953, 0.9619], ["O", 0.6634, 0.3379, 0.9603], ["O", 0.3165, 0.8223, 0.7368], ["O", 0.6841, 0.8365, 0.9615], ["Sn", 0.5202, 0.8634, 0.7383], ["Sn", 0.603, 0.5377, 0.8402], ["Si", 0.8608, 0.7852, 0.6431], ["Sn", 0.1478, 0.1802, 0.9378], ["Si", 0.4608, 0.844, 0.8058], ["Sn", 0.1557, 0.9866, 0.649], ["O", 0.9029, 0.3576, 0.7753], ["O", 0.9791, 0.848, 0.8751], ["O", 0.2138, 0.6715, 0.6739], ["Si", 0.8883, 0.9753, 0.7353], ["O", 0.8302, 0.0588, 0.6717], ["O", 0.3218, 0.166, 0.9594], ["O", 0.8268, 0.2989, 0.8247], ["Si", 0.672, 0.3182, 0.6541], ["O", 0.698, 0.3217, 0.6213], ["O", 0.8204, 0.9559, 0.8608], ["O", 0.1405, 0.1488, 0.6651], ["O", 0.8953, 0.56, 0.8129], ["Si", 0.8376, 0.4441, 0.8378], ["Sn", 0.5314, 0.679, 0.6463], ["Sn", 0.6161, 0.4068, 0.746], ["O", 0.2289, 0.0909, 0.7839], ["O", 0.9884, 0.7006, 0.9183], ["Sn", 0.3251, 0.4955, 0.898], ["O", 0.5787, 0.9551, 0.8276], ["Sn", 0.3541, 0.3264, 0.6519], ["O", 0.4261, 0.6747, 0.7194], ["O", 0.0021, 0.5448, 0.9616], ["O", 0.3015, 0.1568, 0.6244], ["O", 0.819, 0.664, 0.6207], ["Sn", 0.2163, 0.64, 0.716], ["O", 0.5227, 0.8485, 0.6656], ["O", 0.188, 0.8414, 0.9632], ["O", 0.6333, 0.5584, 0.7166], ["O", 0.3207, 0.6597, 0.9623], ["O", 0.1079, 0.5458, 0.7504], ["O", 0.9879, 0.0313, 0.9623], ["O", 0.5535, 0.0259, 0.7131], ["O", 0.3557, 0.2899, 0.6957], ["Sn", 0.05, 0.0886, 0.797], ["O", 0.9934, 0.1723, 0.9146], ["Sn", 0.666, 0.1686, 0.9354], ["O", 0.0977, 0.4483, 0.8152], ["Sn", 0.0102, 0.2154, 0.6515], ["O", 0.4238, 0.4034, 0.7509], ["O", 0.3731, 0.6896, 0.8202], ["Sn", 0.8468, 0.6639, 0.7111], ["O", 0.0013, 0.3636, 0.6709], ["O", 0.4911, 0.497, 0.624], ["O", 0.8189, 0.5566, 0.7489], ["O", 0.9868, 0.8072, 0.6644], ["O", 0.0337, 0.558, 0.6236], ["Si", 0.9611, 0.3102, 0.8026], ["Sn", 0.2567, 0.9325, 0.7651], ["O", 0.3656, 0.6881, 0.6241], ["Sn", 0.4044, 0.4782, 0.7133], ["O", 0.0021, 0.9435, 0.8249], ["Sn", 0.7604, 0.0797, 0.844], ["O", 0.3129, 0.9845, 0.6724], ["O", 0.3238, 0.3212, 0.9141], ["O", 0.8404, 0.8377, 0.9197], ["O", 0.6692, 0.0119, 0.9168], ["O", 0.8332, 0.3559, 0.919], ["O", 0.0661, 0.7766, 0.7677], ["O", 0.199, 0.4384, 0.7153], ["O", 0.9137, 0.1477, 0.8143], ["O", 0.7269, 0.9489, 0.7284], ["Sn", 0.8382, 0.5225, 0.9372], ["O", 0.4721, 0.4927, 0.8083], ["Sn", 0.0279, 0.3307, 0.7411], ["Sn", 0.1845, 0.675, 0.939], ["O", 0.8534, 0.1535, 0.6213], ["O", 0.4918, 0.1741, 0.9176], ["O", 0.1532, 0.5119, 0.9133]]}, "structure_after_r2scan": {"lattice_angstrom": [[9.567, 5.524, 0.0], [-9.567, 5.524, 0.0], [0.0, 0.0, 47.942]], "sites_fractional": [["Ga", 0.0011, 0.5029, 0.5882], ["Ga", 0.17, 0.8305, 0.5856], ["Ga", 0.9939, 0.9904, 0.5856], ["Ga", 0.1685, 0.3323, 0.5873], ["Ga", 0.3353, 0.6643, 0.5859], ["Ga", 0.3302, 0.1625, 0.5859], ["Ga", 0.5005, 0.4964, 0.5852], ["Ga", 0.6656, 0.8323, 0.5822], ["Ga", 0.5007, 0.9983, 0.5843], ["Ga", 0.6693, 0.3301, 0.5845], ["Ga", 0.8331, 0.6628, 0.5837], ["Ga", 0.8383, 0.1675, 0.5836], ["N", 0.1696, 0.6656, 0.5725], ["N", 0.3343, 0.9997, 0.572], ["N", 0.1615, 0.1616, 0.573], ["N", 0.3332, 0.4968, 0.5724], ["N", 0.498, 0.8311, 0.5707], ["N", 0.4991, 0.3287, 0.5727], ["N", 0.665, 0.6635, 0.5712], ["N", 0.8352, 0.998, 0.5709], ["N", 0.6688, 0.1624, 0.5711], ["N", 0.8351, 0.4976, 0.5717], ["N", 0.0037, 0.8309, 0.5719], ["N", 0.0044, 0.3372, 0.5732], ["Ga", 0.167, 0.6664, 0.5317], ["Ga", 0.3333, 0.0001, 0.5312], ["Ga", 0.1656, 0.1662, 0.5318], ["Ga", 0.3329, 0.4997, 0.5316], ["Ga", 0.499, 0.8329, 0.5306], ["Ga", 0.4998, 0.3326, 0.5315], ["Ga", 0.6661, 0.6657, 0.5307], ["Ga", 0.8342, 0.0001, 0.5305], ["Ga", 0.6668, 0.1658, 0.5308], ["Ga", 0.8344, 0.4996, 0.5313], ["Ga", 0.0011, 0.8334, 0.5311], ["Ga", 0.0016, 0.3352, 0.5319], ["N", 0.0, 0.5, 0.5177], ["N", 0.1667, 0.8333, 0.5177], ["N", 0.0, 0.0, 0.5177], ["N", 0.1667, 0.3333, 0.5177], ["N", 0.3333, 0.6667, 0.5177], ["N", 0.3333, 0.1667, 0.5177], ["N", 0.5, 0.5, 0.5177], ["N", 0.6667, 0.8333, 0.5177], ["N", 0.5, 0.0, 0.5177], ["N", 0.6667, 0.3333, 0.5177], ["N", 0.8333, 0.6667, 0.5177], ["N", 0.8333, 0.1667, 0.5177], ["Ga", 0.0, 0.5, 0.4769], ["Ga", 0.1667, 0.8333, 0.4769], ["Ga", 0.0, 0.0, 0.4769], ["Ga", 0.1667, 0.3333, 0.4769], ["Ga", 0.3333, 0.6667, 0.4769], ["Ga", 0.3333, 0.1667, 0.4769], ["Ga", 0.5, 0.5, 0.4769], ["Ga", 0.6667, 0.8333, 0.4769], ["Ga", 0.5, 0.0, 0.4769], ["Ga", 0.6667, 0.3333, 0.4769], ["Ga", 0.8333, 0.6667, 0.4769], ["Ga", 0.8333, 0.1667, 0.4769], ["N", 0.1667, 0.6667, 0.4635], ["N", 0.3333, 1.0, 0.4635], ["N", 0.1667, 0.1667, 0.4635], ["N", 0.3333, 0.5, 0.4635], ["N", 0.5, 0.8333, 0.4635], ["N", 0.5, 0.3333, 0.4635], ["N", 0.6667, 0.6667, 0.4635], ["N", 0.8333, 1.0, 0.4635], ["N", 0.6667, 0.1667, 0.4635], ["N", 0.8333, 0.5, 0.4635], ["N", 0.0, 0.8333, 0.4635], ["N", 1.0, 0.3333, 0.4635], ["Ga", 0.1667, 0.6667, 0.4227], ["Ga", 0.3333, 1.0, 0.4227], ["Ga", 0.1667, 0.1667, 0.4227], ["Ga", 0.3333, 0.5, 0.4227], ["Ga", 0.5, 0.8333, 0.4227], ["Ga", 0.5, 0.3333, 0.4227], ["Ga", 0.6667, 0.6667, 0.4227], ["Ga", 0.8333, 1.0, 0.4227], ["Ga", 0.6667, 0.1667, 0.4227], ["Ga", 0.8333, 0.5, 0.4227], ["Ga", 0.0, 0.8333, 0.4227], ["Ga", 1.0, 0.3333, 0.4227], ["N", 0.0, 0.5, 0.4094], ["N", 0.1667, 0.8333, 0.4094], ["N", 0.0, 0.0, 0.4094], ["N", 0.1667, 0.3333, 0.4094], ["N", 0.3333, 0.6667, 0.4094], ["N", 0.3333, 0.1667, 0.4094], ["N", 0.5, 0.5, 0.4094], ["N", 0.6667, 0.8333, 0.4094], ["N", 0.5, 0.0, 0.4094], ["N", 0.6667, 0.3333, 0.4094], ["N", 0.8333, 0.6667, 0.4094], ["N", 0.8333, 0.1667, 0.4094], ["Ga", 0.0, 0.5, 0.3685], ["Ga", 0.1667, 0.8333, 0.3685], ["Ga", 0.0, 0.0, 0.3685], ["Ga", 0.1667, 0.3333, 0.3685], ["Ga", 0.3333, 0.6667, 0.3685], ["Ga", 0.3333, 0.1667, 0.3685], ["Ga", 0.5, 0.5, 0.3685], ["Ga", 0.6667, 0.8333, 0.3685], ["Ga", 0.5, 0.0, 0.3685], ["Ga", 0.6667, 0.3333, 0.3685], ["Ga", 0.8333, 0.6667, 0.3685], ["Ga", 0.8333, 0.1667, 0.3685], ["N", 0.1667, 0.6667, 0.3552], ["N", 0.3333, 1.0, 0.3552], ["N", 0.1667, 0.1667, 0.3552], ["N", 0.3333, 0.5, 0.3552], ["N", 0.5, 0.8333, 0.3552], ["N", 0.5, 0.3333, 0.3552], ["N", 0.6667, 0.6667, 0.3552], ["N", 0.8333, 1.0, 0.3552], ["N", 0.6667, 0.1667, 0.3552], ["N", 0.8333, 0.5, 0.3552], ["N", 0.0, 0.8333, 0.3552], ["N", 1.0, 0.3333, 0.3552], ["H", 0.3333, 1.0, 0.3339], ["H", 0.1667, 0.1667, 0.3339], ["H", 0.3333, 0.5, 0.3339], ["H", 0.5, 0.8333, 0.3339], ["H", 0.6667, 0.6667, 0.3339], ["H", 0.6667, 0.1667, 0.3339], ["H", 0.8333, 0.5, 0.3339], ["H", 0.0, 0.8333, 0.3339], ["H", 1.0, 0.3333, 0.3339], ["Ga", 0.0031, 0.506, 0.9999], ["Ga", 0.1681, 0.8353, 0.0009], ["Ga", 0.9981, 0.0041, 0.0001], ["Ga", 0.1696, 0.3368, 0.9993], ["Ga", 0.3328, 0.6682, 0.9997], ["Ga", 0.3309, 0.1668, 0.0006], ["Ga", 0.4975, 0.5011, 0.0005], ["Ga", 0.6674, 0.8366, 0.0001], ["Ga", 0.5001, 0.0035, 0.9994], ["Ga", 0.6668, 0.3348, 0.0005], ["Ga", 0.8308, 0.6677, 0.0005], ["Ga", 0.8332, 0.169, 0.0005], ["N", 0.1668, 0.6691, 0.0143], ["N", 0.3343, 0.0036, 0.0137], ["N", 0.1666, 0.1674, 0.0136], ["N", 0.3343, 0.5028, 0.0139], ["N", 0.5013, 0.8377, 0.0127], ["N", 0.4989, 0.3334, 0.0128], ["N", 0.6647, 0.6684, 0.0136], ["N", 0.8326, 0.0025, 0.0139], ["N", 0.6666, 0.1696, 0.0136], ["N", 0.8332, 0.5012, 0.0132], ["N", 0.999, 0.8359, 0.0125], ["N", 0.0013, 0.3373, 0.0124], ["Ga", 0.1669, 0.6667, 0.0543], ["Ga", 0.3338, 0.0006, 0.0542], ["Ga", 0.1666, 0.1669, 0.0541], ["Ga", 0.3333, 0.5004, 0.0541], ["Ga", 0.5001, 0.8339, 0.0536], ["Ga", 0.4997, 0.3333, 0.054], ["Ga", 0.6662, 0.667, 0.0542], ["Ga", 0.8331, 0.0002, 0.0543], ["Ga", 0.6665, 0.1668, 0.0541], ["Ga", 0.8337, 0.5001, 0.054], ["Ga", 1.0, 0.834, 0.0538], ["Ga", 0.0005, 0.3341, 0.0536], ["N", 0.0, 0.5, 0.0675], ["N", 0.1667, 0.8333, 0.0675], ["N", 0.0, 0.0, 0.0675], ["N", 0.1667, 0.3333, 0.0675], ["N", 0.3333, 0.6667, 0.0675], ["N", 0.3333, 0.1667, 0.0675], ["N", 0.5, 0.5, 0.0675], ["N", 0.6667, 0.8333, 0.0675], ["N", 0.5, 0.0, 0.0675], ["N", 0.6667, 0.3333, 0.0675], ["N", 0.8333, 0.6667, 0.0675], ["N", 0.8333, 0.1667, 0.0675], ["Ga", 0.0, 0.5, 0.1083], ["Ga", 0.1667, 0.8333, 0.1083], ["Ga", 0.0, 0.0, 0.1083], ["Ga", 0.1667, 0.3333, 0.1083], ["Ga", 0.3333, 0.6667, 0.1083], ["Ga", 0.3333, 0.1667, 0.1083], ["Ga", 0.5, 0.5, 0.1083], ["Ga", 0.6667, 0.8333, 0.1083], ["Ga", 0.5, 0.0, 0.1083], ["Ga", 0.6667, 0.3333, 0.1083], ["Ga", 0.8333, 0.6667, 0.1083], ["Ga", 0.8333, 0.1667, 0.1083], ["N", 0.1667, 0.6667, 0.1217], ["N", 0.3333, 1.0, 0.1217], ["N", 0.1667, 0.1667, 0.1217], ["N", 0.3333, 0.5, 0.1217], ["N", 0.5, 0.8333, 0.1217], ["N", 0.5, 0.3333, 0.1217], ["N", 0.6667, 0.6667, 0.1217], ["N", 0.8333, 1.0, 0.1217], ["N", 0.6667, 0.1667, 0.1217], ["N", 0.8333, 0.5, 0.1217], ["N", 0.0, 0.8333, 0.1217], ["N", 1.0, 0.3333, 0.1217], ["Ga", 0.1667, 0.6667, 0.1625], ["Ga", 0.3333, 1.0, 0.1625], ["Ga", 0.1667, 0.1667, 0.1625], ["Ga", 0.3333, 0.5, 0.1625], ["Ga", 0.5, 0.8333, 0.1625], ["Ga", 0.5, 0.3333, 0.1625], ["Ga", 0.6667, 0.6667, 0.1625], ["Ga", 0.8333, 1.0, 0.1625], ["Ga", 0.6667, 0.1667, 0.1625], ["Ga", 0.8333, 0.5, 0.1625], ["Ga", 0.0, 0.8333, 0.1625], ["Ga", 1.0, 0.3333, 0.1625], ["N", 0.0, 0.5, 0.1759], ["N", 0.1667, 0.8333, 0.1759], ["N", 0.0, 0.0, 0.1759], ["N", 0.1667, 0.3333, 0.1759], ["N", 0.3333, 0.6667, 0.1759], ["N", 0.3333, 0.1667, 0.1759], ["N", 0.5, 0.5, 0.1759], ["N", 0.6667, 0.8333, 0.1759], ["N", 0.5, 0.0, 0.1759], ["N", 0.6667, 0.3333, 0.1759], ["N", 0.8333, 0.6667, 0.1759], ["N", 0.8333, 0.1667, 0.1759], ["Ga", 0.0, 0.5, 0.2167], ["Ga", 0.1667, 0.8333, 0.2167], ["Ga", 0.0, 0.0, 0.2167], ["Ga", 0.1667, 0.3333, 0.2167], ["Ga", 0.3333, 0.6667, 0.2167], ["Ga", 0.3333, 0.1667, 0.2167], ["Ga", 0.5, 0.5, 0.2167], ["Ga", 0.6667, 0.8333, 0.2167], ["Ga", 0.5, 0.0, 0.2167], ["Ga", 0.6667, 0.3333, 0.2167], ["Ga", 0.8333, 0.6667, 0.2167], ["Ga", 0.8333, 0.1667, 0.2167], ["N", 0.1667, 0.6667, 0.23], ["N", 0.3333, 1.0, 0.23], ["N", 0.1667, 0.1667, 0.23], ["N", 0.3333, 0.5, 0.23], ["N", 0.5, 0.8333, 0.23], ["N", 0.5, 0.3333, 0.23], ["N", 0.6667, 0.6667, 0.23], ["N", 0.8333, 1.0, 0.23], ["N", 0.6667, 0.1667, 0.23], ["N", 0.8333, 0.5, 0.23], ["N", 0.0, 0.8333, 0.23], ["N", 1.0, 0.3333, 0.23], ["H", 0.3333, 1.0, 0.2513], ["H", 0.1667, 0.1667, 0.2513], ["H", 0.3333, 0.5, 0.2513], ["H", 0.5, 0.8333, 0.2513], ["H", 0.6667, 0.6667, 0.2513], ["H", 0.6667, 0.1667, 0.2513], ["H", 0.8333, 0.5, 0.2513], ["H", 0.0, 0.8333, 0.2513], ["H", 1.0, 0.3333, 0.2513], ["O", 0.5034, 0.9881, 0.6232], ["O", 0.7818, 0.7291, 0.8358], ["O", 0.7896, 0.453, 0.6674], ["O", 0.1944, 0.3389, 0.9625], ["Sn", 0.329, 0.9957, 0.9362], ["O", 0.6808, 0.1734, 0.6664], ["O", 0.3021, 0.8371, 0.9135], ["O", 0.5738, 0.3037, 0.7825], ["O", 0.4106, 0.5123, 0.672], ["O", 0.8245, 0.1993, 0.8769], ["O", 0.5007, 0.0381, 0.9615], ["Sn", 0.431, 0.1377, 0.7012], ["Sn", 0.9851, 0.5741, 0.7752], ["O", 0.5074, 0.6553, 0.9137], ["Sn", 0.6768, 0.0092, 0.6434], ["O", 0.9325, 0.9737, 0.7688], ["Si", 0.9957, 0.8442, 0.9081], ["Sn", 0.3435, 0.8276, 0.6486], ["O", 0.726, 0.7375, 0.663], ["Sn", 0.9954, 0.3653, 0.8897], ["O", 0.2499, 0.2812, 0.8174], ["Sn", 0.9962, 0.525, 0.6648], ["O", 0.8701, 0.3051, 0.7233], ["O", 0.5595, 0.8402, 0.7784], ["Sn", 0.6585, 0.6724, 0.9382], ["O", 0.3189, 0.062, 0.7348], ["O", 0.3758, 0.9078, 0.7967], ["O", 0.9684, 0.9448, 0.6255], ["O", 0.7037, 0.4271, 0.8472], ["O", 0.9123, 0.8582, 0.7198], ["O", 0.0008, 0.6228, 0.7011], ["O", 0.6685, 0.5073, 0.9173], ["O", 0.1787, 0.3251, 0.6263], ["O", 0.1887, 0.4098, 0.8685], ["O", 0.8061, 0.6484, 0.9624], ["O", 0.8098, 0.1529, 0.9625], ["O", 0.6668, 0.8425, 0.6207], ["Sn", 0.8342, 0.0136, 0.9356], ["Sn", 0.3029, 0.486, 0.8296], ["O", 0.9591, 0.4957, 0.8666], ["O", 0.1394, 0.9908, 0.9194], ["Sn", 0.7608, 0.133, 0.7039], ["O", 0.4532, 0.5181, 0.8614], ["O", 0.6148, 0.2736, 0.7166], ["Si", 0.9062, 0.874, 0.8492], ["O", 0.9946, 0.1381, 0.7234], ["O", 0.0912, 0.276, 0.7772], ["O", 0.513, 0.2706, 0.6614], ["Sn", 0.3959, 0.2998, 0.7896], ["Sn", 0.4998, 0.341, 0.9368], ["O", 0.1988, 0.851, 0.6247], ["O", 0.5147, 0.4972, 0.9619], ["O", 0.669, 0.3391, 0.9603], ["O", 0.3307, 0.8154, 0.7388], ["O", 0.6931, 0.8388, 0.9616], ["Sn", 0.5361, 0.8635, 0.739], ["Sn", 0.6239, 0.5466, 0.8403], ["Si", 0.863, 0.7857, 0.6433], ["Sn", 0.1565, 0.1839, 0.9378], ["Si", 0.4774, 0.8471, 0.8066], ["Sn", 0.1583, 0.983, 0.6492], ["O", 0.9195, 0.3601, 0.7764], ["O", 0.9829, 0.8408, 0.8749], ["O", 0.2191, 0.6651, 0.6752], ["Si", 0.903, 0.9812, 0.7364], ["O", 0.8308, 0.0543, 0.6726], ["O", 0.3275, 0.1676, 0.9594], ["O", 0.8483, 0.3067, 0.8261], ["Si", 0.6712, 0.3099, 0.6534], ["O", 0.6929, 0.3078, 0.6206], ["O", 0.8336, 0.9583, 0.8612], ["O", 0.1457, 0.1467, 0.6655], ["O", 0.9208, 0.567, 0.8138], ["Si", 0.8609, 0.4529, 0.839], ["Sn", 0.5319, 0.673, 0.6464], ["Sn", 0.6302, 0.4006, 0.746], ["O", 0.2475, 0.0932, 0.7848], ["O", 0.9962, 0.7021, 0.9186], ["Sn", 0.339, 0.5003, 0.898], ["O", 0.5946, 0.9632, 0.828], ["Sn", 0.3555, 0.3212, 0.6522], ["O", 0.4466, 0.6739, 0.7202], ["O", 0.0079, 0.545, 0.9615], ["O", 0.3026, 0.1522, 0.6244], ["O", 0.826, 0.6655, 0.621], ["Sn", 0.2394, 0.6376, 0.7166], ["O", 0.5225, 0.8412, 0.666], ["O", 0.1945, 0.8441, 0.9631], ["O", 0.6426, 0.549, 0.7158], ["O", 0.3276, 0.6647, 0.9625], ["O", 0.1116, 0.5427, 0.7484], ["O", 0.9955, 0.0354, 0.962], ["O", 0.5561, 0.0163, 0.7127], ["O", 0.3607, 0.2837, 0.6964], ["Sn", 0.0698, 0.0959, 0.7973], ["O", 0.0033, 0.1806, 0.9148], ["Sn", 0.6722, 0.1695, 0.9353], ["O", 0.1195, 0.4544, 0.8156], ["Sn", 0.0112, 0.2079, 0.6519], ["O", 0.4395, 0.4007, 0.7515], ["O", 0.395, 0.6928, 0.8214], ["Sn", 0.8542, 0.6658, 0.7115], ["O", 0.0037, 0.3532, 0.6733], ["O", 0.4907, 0.4921, 0.624], ["O", 0.8288, 0.5568, 0.7498], ["O", 0.9878, 0.8111, 0.6653], ["O", 0.0353, 0.5422, 0.6249], ["Si", 0.981, 0.3174, 0.8036], ["Sn", 0.2698, 0.9308, 0.766], ["O", 0.3647, 0.6817, 0.6244], ["Sn", 0.4199, 0.4742, 0.7137], ["O", 0.026, 0.9576, 0.8264], ["Sn", 0.7777, 0.0846, 0.8441], ["O", 0.3147, 0.9789, 0.6725], ["O", 0.3333, 0.3249, 0.9144], ["O", 0.8495, 0.8407, 0.9197], ["O", 0.6756, 0.0123, 0.9168], ["O", 0.8402, 0.3558, 0.9192], ["O", 0.0792, 0.7764, 0.7683], ["O", 0.2168, 0.4373, 0.7168], ["O", 0.9331, 0.1549, 0.8148], ["O", 0.7441, 0.9621, 0.73], ["Sn", 0.8454, 0.523, 0.937], ["O", 0.4927, 0.4952, 0.8085], ["Sn", 0.0404, 0.3267, 0.7412], ["Sn", 0.1912, 0.6772, 0.9389], ["O", 0.8538, 0.1485, 0.6219], ["O", 0.4983, 0.1752, 0.9175], ["O", 0.1655, 0.5146, 0.9136]]}, "definitions": "The barrier for holes is the channel's valence edge less the insulator's, and that for electrons is the insulator's conduction edge less the channel's. By our own rule, the glass's valence edge passes over one filled level for every 20 anions, which in oxides usually puts it 0.2 to 0.7 eV under the highest, and with nitrogen can put it further. Its conduction edge passes over up to as many empty levels that are spread over fewer than ten atoms.", "run_times": ["r²SCAN and HSE06 on the channel's crystal (4 atoms): 11 s on 16 vCPUs (Intel Xeon).", "melt, quench and vibrations of the glass with PET-MAD, 6 runs (105 atoms): 2,353 to 2,868 s each on 4 vCPUs (AMD EPYC).", "r²SCAN relaxation of the glass in the DFT code, 6 runs (105 atoms): 140 to 431 s each on 16 vCPUs (AMD EPYC, Intel Xeon).", "levels of the glass in the DFT code, once with HSE06 and twice with dielectric-dependent PBE0, 6 runs (105 atoms): 284 to 977 s each on 16 vCPUs (AMD EPYC, Intel Xeon).", "melt and quench of the insulator on the channel with PET-MAD, 10 runs (297 atoms): 939 to 1,932 s each on 16 vCPUs (AMD EPYC).", "r²SCAN relaxation of the stack in the DFT code, 10 runs (387 atoms): 397 to 1,516 s each on 16 vCPUs (Intel Xeon)."]}